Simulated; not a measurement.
{"formula": "K2YGaBr6", "space_group": "R3", "property": "electric field gradients and quadrupole couplings", "method": {"name": "r²SCAN+rVV10", "program": "dft", "known_error": "In our tests on 74 crystals, 83 quadrupole couplings of various elements lay typically 10% from the measured ones, and within 25% four times in five, though small ones can be far off."}, "notes": ["The gradients are for atoms at rest. Vzz is the tensor's principal value of largest size. A coupling is the size of eQVzz/h, for the isotope's tabulated quadrupole moment Q (Stone, IAEA, INDC(NDS)-0833, 2021). A site's number counts its element's sites in the structure's order.", "The remaining notes are on the crystal's structure and ground state.", "The gap of a halide in r²SCAN+rVV10 is typically 25 to 35% too narrow, by our tests."], "values": {"sites": {"K1": {"Vzz_1e21_V_per_m2": 0.97, "asymmetry": 0.0, "isotope": "39K", "quadrupole_coupling_size_MHz": 1.41, "highest_NQR_line_MHz": 0.707}, "K2": {"Vzz_1e21_V_per_m2": 0.91, "asymmetry": 0.0, "isotope": "39K", "quadrupole_coupling_size_MHz": 1.33, "highest_NQR_line_MHz": 0.665}, "Y": {"Vzz_1e21_V_per_m2": 0.53, "asymmetry": 0.0}, "Ga": {"Vzz_1e21_V_per_m2": 0.62, "asymmetry": 0.0, "isotope": "69Ga", "quadrupole_coupling_size_MHz": 2.54, "highest_NQR_line_MHz": 1.27}, "Br1": {"Vzz_1e21_V_per_m2": 10.0, "asymmetry": 0.2, "Vzz_axis": "towards a neighbouring Y", "isotope": "79Br", "quadrupole_coupling_size_MHz": 74.7, "highest_NQR_line_MHz": 37.6}, "Br2": {"Vzz_1e21_V_per_m2": 10.8, "asymmetry": 0.08, "Vzz_axis": "at 15° to its shortest bond (to Y)", "isotope": "79Br", "quadrupole_coupling_size_MHz": 80.5, "highest_NQR_line_MHz": 40.3}}}, "structure": {"cell": {"a": 7.928, "c": 19.338}, "sites": [["K", "3a", 0, 0, 0], ["K", "3a", 0, 0, 0.4873], ["Y", "3a", 0, 0, 0.7077], ["Ga", "3a", 0, 0, 0.2148], ["Br", "9b", 0.0125, 0.4063, 0.4519], ["Br", "9b", 0.0741, 0.7082, 0.2867]], "relaxed_in": "r²SCAN+rVV10", "starting_structure": "a calculated one from the Alexandria database"}, "ground_state": {"method": "r²SCAN+rVV10", "program": "dft", "energy_above_hull_meV_per_atom": 78, "magnetic_order": "none"}, "notes_on_the_results": {"notes": ["By Löwdin's projections, Br1's p orbital along the axis of Vzz holds 1.75 electrons, and the two across it 1.89 each on average; Br2's p orbital along the axis of Vzz holds 1.74 electrons, and the two across it 1.89 each on average. These counts move charge from anions to cations, so they compare only between sites with like neighbours, and to about 0.03 electron. In our tests an imbalance of under 0.2 electron followed the gradient poorly."]}, "run_times": {"this_property": ["r²SCAN+rVV10 single point with electric field gradients (10 atoms, 5×5×5 k-mesh): 41 s on 4 vCPUs (Intel Xeon).", "r²SCAN+rVV10 single point (10 atoms, 5×5×5 k-mesh): 36 s on 4 vCPUs (Intel Xeon).", "Together these used 5.1 vCPU-minutes."]}}